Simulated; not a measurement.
{"formula": "KTbS2", "space_group": "R-3m", "property": "point defect", "of": {"defect": "Tb on K's site"}, "method": {"name": "r²SCAN+rVV10 supercell at one k-point, searched from several starting structures in PBEsol, corrected for its size, and set against HSE06's band edges, with the 4f electrons of Tb held in the core, as many as Tb³⁺ has", "program": "VASP 6.6.1, with our DFT code for the band edges and the permittivity, and pydefect 0.10.1 for the correction", "known_error": "This sort of defect wasn't checked systematically, but donors' levels deeper than 0.1 eV were 0.4 eV from measured ones on average, and anion vacancies' 0.6 eV; any level at which the 4f shell of Tb gains or loses an electron is missing, and so is any charge that needs one; formation energies were 0.5 eV off for Schottky and Frenkel pairs, nearly all in halides, and a like calculation of neutral oxygen vacancies was 0.8 eV off."}, "notes": ["Charges from +2 to 0 were calculated, in a supercell of 48 atoms whose images lie 11.1 Å apart. There, at one mean-value k-point, away from Γ, VASP relaxed nine defect structures with PBEsol, and then, with r²SCAN+rVV10, the best at each charge that the defect held. A relaxation stops, often at its first step in the second functional, once it is predicted to gain under 4 meV more in the first or 8 meV in the second, and that gain is counted. One that runs out of steps may have up to 50 meV left. The size correction (after Kumagai and Oba) uses a static permittivity of 7.0 to 13.4 by axis.", "The remaining notes are on the crystal's structure and ground state.", "Tb is calculated as trivalent, with its 4f electrons held in the core, so their moment and levels are left out. Its PAW file is pslibrary's, regenerated with an added f projector that was set by agreement with VASP.", "The gap in r²SCAN+rVV10 is usually too narrow, but the 4f levels that are left out, above all Pr's and Tb's, can really lie inside a wide gap, and make the real one narrower still."], "caution": "Some of these results are doubtful; see the notes after them.", "structure": {"cell": {"a": 4.037, "c": 21.801}, "sites": [["K", "3a", 0, 0, 0], ["Tb", "3b", 0, 0, 0.5], ["S", "6c", 0, 0, 0.2351]], "relaxed_in": "r²SCAN+rVV10", "starting_structure": "a measured one from the Crystallography Open Database"}, "values": {"host_band_gap_eV": 3.2, "stable_charges": [2, 1, 0], "further_charges_may_be_stable": true, "transition_levels": [{"charges": "+2/+1", "above_valence_band_eV": 2.95, "below_conduction_band_eV": 0.25, "kind": "shallow donor"}, {"charges": "+1/0", "above_valence_band_eV": 3.13, "below_conduction_band_eV": 0.06, "kind": "shallow donor"}], "formation_energy_with_fermi_level_at_valence_band_top_eV": {"+2": -4.27, "+1": -1.33, "0": 1.81}, "formation_energy_with_fermi_level_in_mid_gap_eV": -1.08, "growth_for_these_energies": {"favours_the_defect": "most", "chemical_potentials_from_elements_at_0_K_eV": {"Tb": -0.58, "K": 0.0}, "in_equilibrium_with": ["solid TbS from the Materials Project"]}, "opposite_growth": {"chemical_potentials_from_elements_at_0_K_eV": {"Tb": -5.92, "K": -1.58}, "in_equilibrium_with": ["solid K₂S₂ from the Materials Project"], "adds_to_formation_energy_eV": 3.76}}, "ground_state": {"method": "r²SCAN+rVV10", "program": "our DFT code", "energy_above_hull_meV_per_atom": 0, "magnetic_order_without_4f_moments": "none"}, "notes_on_the_results": {"notes": ["Aligned by the mean electrostatic potential, HSE06's valence-band top lies 0.36 eV below r²SCAN+rVV10's, and its conduction-band bottom 0.22 eV above r²SCAN+rVV10's, whose gap is 2.62 eV with the supercell's settings. The 4f electrons of Tb are held in the core, so any band edge, level or trapping that they would bring is left out. Unless it is said below, a deep level stays put while those edges move, so its depth changes by that edge's shift.", "The level (+2/+1) is shallow: no deeper state of its electron was found by a search that began in PBEsol, and a hydrogen-like model with a calculated band mass of 0.53 free-electron masses binds it by roughly 0.25 eV. The level (+1/0) is shallow: no deeper state of its electron was found by a search that began in PBEsol, and a hydrogen-like model with a calculated band mass of 0.53 free-electron masses binds it by roughly 0.062 eV.", "At a charge of +2, it has 6 S at 2.88 Å, where K had 6 S at 3.17 Å.", "No run was made at a negative charge, since the search stops where PBEsol shows no level of the defect's own for more electrons, so such a state isn't ruled out.", "With the Fermi level less than 2.14 eV above the valence-band top its energy is below zero, so it would form until it had pushed the Fermi level back.", "Only the nearest neighbours are listed, so longer bonds may be left out. HSE06 often makes so wide a gap too narrow, by a few tenths of an eV or, in the widest, by over 2 eV, so levels may lie further from one edge or both than is given, and one just inside the true gap may be missed. The edges' error also passes into the formation energies of charged states, and of those with a shallow or localised carrier."]}, "run_times": {"this_property": ["Our DFT code, r²SCAN single point, 2 runs (4 atoms): 6 s (108 k-points) and 8 s (400 k-points) on 4 vCPUs (AMD EPYC).", "Our DFT code, r²SCAN single point with band energies, 3 runs (4 atoms): from 5 s (108 k-points, bands at 8 k-points) to 7 s (196 k-points, bands at 4 k-points) on 4 vCPUs (AMD EPYC), summing to 19 s.", "Our DFT code, HSE06 single point (4 atoms, 108 k-points): 12 s on 16 vCPUs (AMD EPYC).", "Our DFT code, r²SCAN DFPT Γ-point phonons, permittivity and Born charges with their ground state (4 atoms, 108 k-points, 256-point k-mesh for the field's response in a reduced basis, 400-point k-mesh for the sum of the electric susceptibility): 2.7 min on 4 vCPUs (AMD EPYC).", "pydefect, finite-size charge corrections, 6 runs: 2 to 3 s each on 4 vCPUs, summing to 15 s.", "Its runs, timed or not, include those on the perfect crystal, and any on an element, but not those behind its hull of competing phases."]}}